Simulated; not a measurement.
{"formula": "LiTl3Zr3S8", "space_group": "R-3m", "property": "relaxed structure and formation energy", "method": {"name": "r²SCAN", "program": "our DFT code", "known_error": "On compounds other than oxides and halides in our tests, it missed measured formation enthalpies by 0.06 eV per atom and volumes by 1.6% on average. Its competing phases and elements may have used any of our builds. Put on one zero, their energies agreed within 0.13 meV per atom in nine of ten, but about one magnetic run in fifty ended in another state."}, "notes": ["A learned potential took the relaxation's first steps, and DFT finished it. No distortion of lower symmetry was looked for, except any that an order of spins or orbitals brings, so the crystal may be unstable against one.", "The values with spin–orbit coupling rest on a further run, with no atom moved. All the others leave it out. In our tests on six compounds, our DFT code and VASP differed by 0.01 eV per atom on average in the coupling's effect on the formation energy.", "The hull is built from a list of measured and predicted phases of these elements, in the same method. Most of those were relaxed by a learned potential and then loosely by DFT, which in a few left the potential's cell as it was.", "In our tests the cohesive energies of 22 transition metals missed by 0.4 eV per atom on average, and a compound carries its elements' errors in proportion.", "Without spin–orbit coupling, which lowers free atoms of Tl, Pb, Bi and Po, the cohesive energy is too high.", "A label such as S1 counts that element's sites, in the structure's order.", "Our list of phases has no other structure of this formula, so none was compared."], "caution": "Some of these results are doubtful; see the notes after them.", "values": {"formation_energy_eV_per_atom": -1.368, "energy_above_hull_meV_per_atom": 45, "cohesive_energy_eV_per_atom": 4.6, "band_gap_eV": 1.01, "gap_is_direct": true, "least_direct_gap_eV": 1.01, "density_g_per_cm3": 5.22, "volume_Å3_per_atom": 24.39, "magnetic_order": "none", "formation_energy_with_spin_orbit_eV_per_atom": -1.337, "band_gap_with_spin_orbit_eV": 0.98, "least_direct_gap_with_spin_orbit_eV": 0.98, "dimensions_of_bonding": 3, "is_polar": false, "nearest_neighbours_Å": {"Zr–S": 2.55, "Li–S": 2.65, "Tl–S": 3.14}, "neighbours": {"Li": "6 S at 2.65 Å [LiS₆ octahedron, angles 86 to 94°]", "Tl": "6 S (2 at 3.14 and 4 at 3.21 Å) and 4 Tl at 3.76 Å", "Zr": "6 S (4 at 2.55 and 2 at 2.62 Å) [ZrS₆ octahedron, angles 87 to 93°]", "S1": "3 Zr at 2.62 Å and 3 Tl at 3.14 Å", "S2": "2 Zr at 2.55 Å, 1 Li at 2.65 Å and 2 Tl at 3.21 Å"}, "shortest_distances_of_other_pairs_Å": {"Li–Zr": 3.76, "Zr–Zr": 3.76}, "lowest_mixture_of_other_formulas": [{"formula": "Tl2ZrS3", "space_group": "P2_1/m", "share_of_atoms": 0.6, "formation_energy_eV_per_atom": -1.181, "structure_is_from": "the Materials Project"}, {"formula": "ZrS2", "space_group": "P-3m1", "share_of_atoms": 0.2, "formation_energy_eV_per_atom": -1.793, "structure_is_from": "the Materials Project"}, {"formula": "Li2ZrS3", "space_group": "C2/m", "share_of_atoms": 0.2, "formation_energy_eV_per_atom": -1.732, "structure_is_by_analogy": true}], "energy_above_that_mixture_meV_per_atom": 45}, "structure": {"cell": {"a": 7.512, "c": 22.462}, "sites": [["Li", "3a", 0, 0, 0], ["Tl", "9d", 0.5, 0, 0.5], ["Zr", "9e", 0.5, 0, 0], ["S", "6c", 0, 0, 0.2681], ["S", "18h", 0.1608, 0.8392, 0.6039]], "relaxed_in": "r²SCAN", "before_relaxation": {"source": "a calculated one from the Alexandria database", "space_group": "R-3m", "cell": {"a": 7.539, "c": 22.518}, "sites": [["Li", "3a", 0, 0, 0], ["Tl", "9d", 0.5, 0, 0.5], ["Zr", "9e", 0.5, 0, 0], ["S", "6c", 0, 0, 0.2676], ["S", "18h", 0.1611, 0.8389, 0.6038]]}}, "notes_on_the_results": {"notes": ["Through its 6 S, Li shares edges with 6 Tl and 6 Zr. Through its 6 S, Tl shares edges with 2 Li, 4 Tl and 4 Zr, and corners with 6 Zr. Through its 6 S, Zr shares edges with 2 Li, 4 Tl and 4 Zr, and corners with 6 Tl.", "The formation energy is relative to bcc Li, hcp Tl, ω-Zr (lower in r²SCAN than its usual form) and orthorhombic S₈.", "No moments survive from a start with parallel spins.", "The band gap is direct, at the zone-boundary point k = (0, 0, 1.5). Here k is in the reciprocal axes of the conventional cell.", "Without spin–orbit coupling, a narrow gap in r²SCAN of a compound of Sb, Te, Hg or Tl can be too wide as well as too narrow."]}, "run_times": {"relaxation_and_ground_state": ["The learned potential PET-MAD, first guess at the structure, which DFT may not use (15 atoms): 17 s on 4 vCPUs (AMD EPYC).", "Our DFT code, r²SCAN single point, 2 runs (15 atoms, 25 k-points): 8 s and 13 s (spin-polarised) on 4 vCPUs (Intel Xeon).", "Our DFT code, r²SCAN relaxation (15 atoms, 25 k-points, 5 steps): 19 s on 4 vCPUs (Intel Xeon).", "Our DFT code, r²SCAN relaxation (15 atoms, 100 k-points, 2 steps): 5 s on 16 vCPUs (Intel Xeon).", "Our DFT code, r²SCAN single point with band energies, 2 runs (15 atoms, 25 k-points): 8 s (bands at 3 k-points) and 24 s (bands at 39 k-points) on 4 vCPUs (Intel Xeon).", "Our DFT code, r²SCAN+SOC single point with band energies (15 atoms, 25 k-points, bands at 8 k-points): 8 s on 16 vCPUs (Intel Xeon).", "Together these used 9.4 vCPU-minutes."]}}